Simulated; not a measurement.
{"material": "amorphous SiO₂/largely crystalline HfO₂ with an oxide layer of 75% Al and 25% La", "family": "dipole layers between amorphous silica and largely crystalline hafnia", "design": {"dopant": "Al", "codopant": "La", "share": 25}, "added_cations_1e14_per_cm2": {"Al": 5.44, "La": 1.81}, "method": "Learned potentials made this structure. NEP89 quenched the two films, and PET-MAD relaxed them, and then, with every mass set to 25 u, melted the middle of the stack at 5000 K, held it at 3200 K for 4.5 ps, cooled it to 1400 K in 9 ps and then to 100 K, and relaxed it. r²SCAN at 500 eV (PAW, Γ point, dipole correction) then relaxed it for up to 12 steps, towards 0.12 eV/Å. Atoms tagged 0 stayed where the potentials put them, and those tagged 2 moved as one body. The undoped stacks' and crystalline oxides' values were calculated beforehand in the DFT code, with the same PAW files. A threshold shift is the vacuum step of a blank, which is the same stack with a layer of HfO₂, less this stack's.", "check_against_measurements": "This method missed its check: for six elements, differences between mean shifts were 0.32 V off, where 0.25 was allowed and predicting no change gives 0.44. That supports a large change's direction, and not its size. The other quantities are unchecked. Measured with Al alone, in other stacks: +40 mV for each 10¹⁴/cm² (Suarez-Segovia et al., IEEE Electron Device Letters), and +0.12 V for 0.56 nm of its oxide (Zheng et al., IEEE Transactions on Electron Devices, 2022).", "limits": "There is no silicon channel, gate metal or fixed charge, and the layer was put at the interface by hand. The potentials have no explicit long-range electrostatics. PET-MAD's energies favour large dipoles more than r²SCAN's do, so it probably exaggerates differences between layers. The slab's free faces can set its gap. The melt's height is fixed by an assumed volume for each oxide, which the added thickness mostly repeats.", "note": "This is one small glass. Its step scatters from glass to glass by 0.6 to 1.2 V, depending on the layer, so only the mean of many is a prediction. A state's shares are as the DFT code divides it among the atoms, and another division would give other shares.", "zero_of_the_shifts": "The blank only adds HfO₂ to HfO₂, which should shift nothing, yet its vacuum step lies 0.26 ± 0.05 V from that of the stack with no layer, for an unknown cause. So the zero of these shifts is unsure by about that much, and those from the blank were mostly more negative than the measured ones. This layer's mean shift is negative from the blank and positive from the stack with no layer, so the calculation doesn't show which way it moves a threshold.", "threshold_shift_of_all_cells_V": {"mean": -0.22, "standard_error": 0.081, "cells": 126, "mean_from_the_stack_with_no_layer": 0.052}, "r2SCAN": {"vacuum_step_hafnia_less_silica_eV": -0.306, "slab_gap_eV": 4.253, "highest_filled_state_shares": {"O": 0.96, "Si": 0.0, "Hf": 0.04, "Al": 0.0, "La": 0.0}, "lowest_empty_state_shares": {"O": 0.63, "Si": 0.24, "Hf": 0.02, "Al": 0.01, "La": 0.1}, "threshold_shift_V": -1.485, "largest_force_left_eV_per_angstrom": 0.102, "dopants": {"Al": {"effective_coordination_number": 4.08, "oxygen_bond_angstrom": 1.77, "share_of_its_oxygens_on_Si": 0.25, "share_of_its_oxygens_on_Hf": 0.75}, "La": {"effective_coordination_number": 5.01, "oxygen_bond_angstrom": 2.383, "share_of_its_oxygens_on_Si": 0.5, "share_of_its_oxygens_on_Hf": 0.5}}, "Si_O_Si_bridges": 44, "oxygens_on_one_Si": 8, "O_O_bonds": 0}, "structure_from_the_learned_potentials": {"cell_angstrom": [10.5, 10.5, 29.0], "elements": "O O Si O Si O Si O O O O Si O Si O O Si O O O O O O Si O O O O Si O O O Si Si Si O O Si O O Si O Si O O Si Si O O Si O Si Si O Si Si O O O O O O O O O O O Si O O Si Si Hf O O Hf O Hf Hf O O O O O O Hf O Hf O O O O O Hf Hf O Hf Hf O O Hf Hf O O Hf Hf Hf O O Hf O Hf O O O O O O Hf Hf O O O Hf O Hf O O O O O O O O O O O O Hf O O O Hf Hf Al O O Al La O O O O O La Al O O Al O Al O Al O", "tags": "11100011000100101010111111001111011110100100110001010000101110011011010122222211221222221121222212211121121121211122221212121121112111112112112111111111111111111111", "positions_angstrom": [[7.132, 2.982, 10.598], [4.939, 4.628, 9.98], [0.544, 6.172, 10.908], [10.055, 2.446, 9.132], [4.059, 4.326, 6.182], [10.076, 6.903, 7.974], [2.965, 5.822, 12.958], [7.943, 2.873, 13.193], [9.13, 8.247, 6.095], [6.52, 6.773, 7.937], [8.006, 0.011, 6.027], [4.556, 9.42, 10.691], [5.602, 4.932, 6.116], [1.937, 6.441, 5.874], [1.05, 7.356, 9.939], [5.473, 0.71, 6.765], [5.798, 6.423, 13.361], [7.048, 4.171, 8.169], [7.144, 6.765, 12.409], [9.766, 10.467, 7.88], [8.985, 0.2, 10.202], [5.7, 8.368, 10.192], [4.578, 0.526, 10.24], [3.126, 0.36, 9.434], [4.992, 2.644, 8.797], [9.644, 6.516, 11.737], [3.003, 5.303, 5.336], [2.064, 6.485, 7.499], [8.904, 10.431, 11.768], [5.831, 7.228, 14.732], [2.323, 3.396, 9.628], [4.352, 6.595, 12.615], [3.913, 1.186, 6.609], [8.306, 7.472, 11.513], [6.171, 3.59, 9.424], [2.41, 0.726, 12.752], [1.726, 5.985, 11.956], [9.46, 9.825, 6.39], [6.054, 4.836, 13.616], [7.665, 1.368, 8.222], [1.809, 9.397, 6.132], [8.055, 7.54, 9.921], [6.841, 5.403, 7.114], [6.835, 9.361, 8.141], [8.65, 8.894, 12.144], [0.723, 3.25, 10.036], [6.793, 7.977, 8.996], [0.389, 10.054, 5.606], [3.007, 0.001, 5.899], [3.108, 9.845, 13.362], [3.948, 2.685, 5.89], [3.801, 3.78, 9.068], [1.074, 7.456, 8.335], [0.328, 6.162, 5.569], [9.141, 1.09, 8.896], [9.542, 6.713, 6.447], [3.295, 4.2, 12.967], [3.537, 4.511, 7.663], [4.346, 9.454, 12.307], [5.44, 2.301, 12.503], [0.196, 4.783, 10.146], [3.166, 1.264, 8.054], [1.465, 8.93, 7.694], [0.75, 2.619, 11.545], [3.261, 9.207, 9.649], [2.218, 7.992, 5.37], [10.359, 0.347, 12.333], [6.954, 2.215, 12.044], [8.254, 5.712, 6.334], [1.729, 0.714, 10.222], [6.946, 0.243, 7.271], [1.206, 1.057, 11.748], [9.879, 8.794, 23.226], [2.876, 2.296, 21.658], [8.124, 4.7, 23.653], [8.128, 0.886, 22.138], [9.874, 2.299, 21.655], [4.626, 0.886, 22.141], [6.597, 2.654, 19.532], [8.202, 1.355, 20.026], [2.876, 7.544, 21.641], [1.127, 9.938, 23.658], [10.106, 1.174, 17.791], [8.13, 9.943, 23.659], [9.878, 5.017, 21.839], [6.378, 8.795, 23.23], [6.376, 10.271, 21.849], [1.129, 6.132, 22.121], [4.209, 3.21, 15.134], [6.135, 1.177, 18.151], [4.624, 9.942, 23.664], [8.157, 6.664, 20.026], [9.882, 7.545, 21.639], [2.878, 3.55, 23.239], [6.377, 3.553, 23.234], [8.125, 2.257, 23.61], [2.259, 3.887, 14.976], [9.876, 3.551, 23.237], [9.879, 10.271, 21.843], [8.217, 6.031, 15.664], [3.059, 2.288, 19.507], [10.266, 2.443, 16.121], [4.629, 2.255, 23.615], [6.269, 1.553, 15.306], [6.342, 7.384, 19.46], [1.127, 0.885, 22.137], [9.883, 2.435, 19.476], [1.099, 6.284, 20.023], [1.127, 7.496, 23.597], [9.972, 7.562, 19.525], [1.128, 4.694, 23.655], [1.113, 5.136, 18.27], [8.251, 3.829, 19.364], [4.639, 3.375, 19.466], [6.377, 5.018, 21.833], [8.13, 7.502, 23.592], [6.372, 2.297, 21.654], [2.879, 5.015, 21.841], [2.928, 7.702, 19.451], [8.128, 6.135, 22.119], [6.46, 3.732, 17.576], [4.629, 4.699, 23.655], [4.574, 6.511, 20.008], [2.877, 8.793, 23.229], [6.764, 9.229, 19.304], [9.166, 9.721, 16.454], [1.123, 2.252, 23.612], [4.268, 8.908, 18.645], [3.398, 10.229, 14.958], [9.671, 9.201, 18.37], [6.379, 7.548, 21.64], [4.478, 0.807, 20.072], [1.638, 10.045, 17.168], [1.238, 8.829, 19.665], [10.057, 3.751, 17.67], [2.292, 6.79, 17.795], [4.631, 7.501, 23.592], [2.169, 8.567, 13.446], [5.278, 2.396, 16.718], [2.877, 10.269, 21.845], [7.465, 8.923, 16.246], [1.37, 3.522, 19.487], [4.628, 6.134, 22.12], [8.182, 4.868, 17.428], [2.599, 0.668, 16.247], [2.433, 5.931, 14.492], [1.073, 1.017, 19.908], [7.796, 2.033, 14.78], [1.916, 8.042, 15.688], [6.771, 6.516, 17.652], [10.249, 8.514, 15.49], [2.173, 4.281, 16.835], [1.606, 1.897, 15.476], [3.496, 1.589, 17.486], [8.87, 4.974, 13.836], [5.4, 10.244, 18.968], [9.125, 0.964, 15.237], [8.403, 3.419, 15.754], [6.992, 7.285, 16.041], [7.536, 0.695, 12.186], [0.691, 10.228, 18.675], [0.248, 3.903, 14.643], [4.854, 3.545, 13.518], [9.861, 6.211, 18.01]]}, "structure_after_r2SCAN": {"cell_angstrom": [10.5, 10.5, 29.0], "elements": "O O Si O Si O Si O O O O Si O Si O O Si O O O O O O Si O O O O Si O O O Si Si Si O O Si O O Si O Si O O Si Si O O Si O Si Si O Si Si O O O O O O O O O O O Si O O Si Si Hf O O Hf O Hf Hf O O O O O O Hf O Hf O O O O O Hf Hf O Hf Hf O O Hf Hf O O Hf Hf Hf O O Hf O Hf O O O O O O Hf Hf O O O Hf O Hf O O O O O O O O O O O O Hf O O O Hf Hf Al O O Al La O O O O O La Al O O Al O Al O Al O", "tags": "11100011000100101010111111001111011110100100110001010000101110011011010122222211221222221121222212211121121121211122221212121121112111112112112111111111111111111111", "positions_angstrom": [[7.15, 2.96, 10.578], [4.954, 4.618, 9.972], [0.594, 6.162, 10.892], [10.055, 2.446, 9.132], [4.059, 4.326, 6.182], [10.076, 6.903, 7.974], [3.038, 5.804, 12.915], [7.992, 2.811, 13.156], [9.13, 8.247, 6.095], [6.52, 6.773, 7.937], [8.006, 0.011, 6.027], [4.56, 9.412, 10.669], [5.602, 4.932, 6.116], [1.937, 6.441, 5.874], [1.067, 7.366, 9.933], [5.473, 0.71, 6.765], [5.868, 6.383, 13.325], [7.048, 4.171, 8.169], [7.198, 6.723, 12.357], [9.766, 10.467, 7.88], [9.016, 0.18, 10.185], [5.694, 8.355, 10.172], [4.587, 0.516, 10.214], [3.128, 0.354, 9.43], [5.004, 2.639, 8.775], [9.693, 6.504, 11.707], [3.003, 5.303, 5.336], [2.064, 6.485, 7.499], [8.924, 10.412, 11.75], [5.929, 7.192, 14.689], [2.342, 3.375, 9.614], [4.425, 6.577, 12.571], [3.913, 1.186, 6.609], [8.352, 7.454, 11.487], [6.179, 3.575, 9.42], [2.436, 0.731, 12.719], [1.798, 5.955, 11.906], [9.46, 9.825, 6.39], [6.117, 4.796, 13.567], [7.665, 1.368, 8.222], [1.809, 9.397, 6.132], [8.072, 7.548, 9.902], [6.841, 5.403, 7.114], [6.835, 9.361, 8.141], [8.693, 8.871, 12.124], [0.74, 3.242, 10.022], [6.793, 7.977, 8.996], [0.389, 10.054, 5.606], [3.007, 0.001, 5.899], [3.138, 9.848, 13.323], [3.948, 2.685, 5.89], [3.818, 3.774, 9.065], [1.074, 7.456, 8.335], [0.328, 6.162, 5.569], [9.141, 1.09, 8.896], [9.542, 6.713, 6.447], [3.364, 4.185, 12.928], [3.537, 4.511, 7.663], [4.375, 9.455, 12.277], [5.463, 2.264, 12.468], [0.236, 4.784, 10.116], [3.166, 1.264, 8.054], [1.465, 8.93, 7.694], [0.766, 2.619, 11.533], [3.257, 9.201, 9.639], [2.218, 7.992, 5.37], [10.373, 0.345, 12.318], [6.977, 2.175, 12.025], [8.254, 5.712, 6.334], [1.73, 0.715, 10.203], [6.946, 0.243, 7.271], [1.218, 1.054, 11.735], [10.03, 8.806, 23.164], [3.026, 2.309, 21.595], [8.275, 4.713, 23.591], [8.278, 0.899, 22.076], [10.024, 2.311, 21.592], [4.777, 0.899, 22.079], [6.735, 2.641, 19.474], [8.34, 1.357, 19.957], [3.026, 7.556, 21.579], [1.278, 9.951, 23.596], [10.205, 1.163, 17.74], [8.281, 9.955, 23.597], [10.028, 5.029, 21.776], [6.528, 8.808, 23.168], [6.526, 10.283, 21.786], [1.279, 6.144, 22.059], [4.282, 3.198, 15.102], [6.262, 1.178, 18.075], [4.774, 9.954, 23.601], [8.304, 6.656, 19.958], [10.033, 7.557, 21.576], [3.028, 3.562, 23.177], [6.527, 3.565, 23.172], [8.275, 2.269, 23.548], [2.348, 3.89, 14.954], [10.026, 3.563, 23.174], [10.029, 10.283, 21.78], [8.337, 6.031, 15.59], [3.181, 2.274, 19.452], [10.349, 2.421, 16.071], [4.779, 2.267, 23.552], [6.32, 1.576, 15.277], [6.494, 7.383, 19.409], [1.278, 0.898, 22.074], [10.015, 2.439, 19.418], [1.251, 6.282, 19.957], [1.277, 7.508, 23.534], [10.118, 7.556, 19.469], [1.278, 4.707, 23.592], [1.248, 5.137, 18.217], [8.388, 3.827, 19.302], [4.761, 3.357, 19.326], [6.528, 5.03, 21.771], [8.28, 7.514, 23.53], [6.523, 2.31, 21.592], [3.029, 5.027, 21.778], [3.067, 7.71, 19.385], [8.278, 6.148, 22.057], [6.599, 3.744, 17.516], [4.779, 4.711, 23.593], [4.718, 6.532, 19.938], [3.027, 8.805, 23.167], [6.864, 9.23, 19.222], [9.226, 9.733, 16.448], [1.273, 2.264, 23.549], [4.341, 8.957, 18.557], [3.462, 10.22, 14.903], [9.776, 9.2, 18.348], [6.53, 7.56, 21.578], [4.638, 0.82, 20.011], [1.72, 10.042, 17.1], [1.372, 8.826, 19.598], [10.195, 3.746, 17.6], [2.417, 6.798, 17.727], [4.781, 7.514, 23.53], [2.194, 8.575, 13.383], [5.358, 2.433, 16.708], [3.027, 10.282, 21.783], [7.538, 8.919, 16.205], [1.503, 3.515, 19.426], [4.778, 6.146, 22.057], [8.306, 4.868, 17.375], [2.692, 0.665, 16.202], [2.506, 5.939, 14.443], [1.21, 1.009, 19.838], [7.857, 2.018, 14.771], [1.966, 8.045, 15.643], [6.915, 6.51, 17.596], [10.304, 8.53, 15.48], [2.343, 4.293, 16.801], [1.699, 1.904, 15.446], [3.596, 1.564, 17.44], [8.949, 4.925, 13.782], [5.51, 10.25, 18.877], [9.186, 0.951, 15.205], [8.5, 3.408, 15.701], [7.106, 7.273, 15.985], [7.533, 0.646, 12.129], [0.803, 10.22, 18.621], [0.34, 3.909, 14.612], [4.912, 3.513, 13.491], [10.007, 6.211, 17.946]]}, "run_times": ["melt and quench of 2 cells with the learned potential PET-MAD, 64 runs (164 atoms): 3,128 to 5,920 s each on 4 vCPUs (AMD EPYC).", "r²SCAN relaxation, 128 runs (164 atoms): 128 to 1,549 s each on 16 vCPUs (AMD EPYC, Intel Xeon).", "HSE06 single point, 4 runs (164 atoms): 584 to 747 s each on 16 vCPUs (Intel Xeon)."]}